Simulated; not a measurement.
{"formula": "Cs2LiGdI6", "space_group": "Fm-3m", "property": "Mössbauer parameters", "of": {"nucleus": "155Gd"}, "method": {"name": "r²SCAN+rVV10", "program": "dft", "known_error": "In our tests its isomer shifts missed 17 measured ones by 0.02 mm/s on average, of a range of 0.7."}, "notes": ["The parameters are for atoms at rest. Velocities are for the γ ray of 86.5 keV.", "The isomer shift is against a source in SmPd₃, from the density at the nucleus by a straight line that is fitted to the measured shifts of 17 sites. Thirteen of those sites are in closely related silicides, and none is in an oxide.", "The values leave out spin–orbit coupling.", "The remaining notes are on the crystal's structure and ground state.", "The gap of a halide in r²SCAN+rVV10 is typically 25 to 35% too narrow, by our tests.", "With spin–orbit coupling a gap in r²SCAN+rVV10 is usually too narrow, so it needn't be nearer the real one than the gap without.", "r²SCAN+rVV10 can choose the wrong magnetic order, or give one to a crystal that really has none."], "caution": "The crystal's structure or ground state is in some doubt; see the notes after the results.", "values": {"sites": {"Gd": {"isomer_shift_mm_per_s": 0.54, "quadrupole_coupling_mm_per_s": 0}}}, "structure": {"cell": {"a": 11.901}, "sites": [["Cs", "8c", 0.25, 0.25, 0.25], ["Li", "4a", 0, 0, 0], ["Gd", "4b", 0.5, 0.5, 0.5], ["I", "24e", 0.2463, 0, 0]], "relaxed_in": "r²SCAN+rVV10", "starting_structure": "a calculated one from the Open Quantum Materials Database"}, "ground_state": {"method": "r²SCAN+rVV10", "program": "dft", "energy_above_hull_meV_per_atom": 1, "magnetic_order": "ferromagnetic", "kind_of_order_is_decided_in_this_method": false}, "notes_on_the_results": {"notes": ["No hyperfine field is given, since in our tests at Eu and Gd its contact part was 3 to 8 times the whole measured field.", "The remaining notes are on the crystal's structure and ground state.", "The magnetic order is undecided, since the lowest states are too close to rank with confidence. The spins lie 8.4 Å or more apart and hardly couple, so they would be paramagnetic at all but the lowest temperatures."]}, "run_times": {"this_property": ["r²SCAN+rVV10 single point with electric field gradients (10 atoms, 128 k-points, spin-polarised): 1.8 min on 4 vCPUs (Intel Xeon)."]}}